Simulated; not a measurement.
{"formula": "Zn4Si2O7(OH)2·H2O", "space_group": "Imm2", "property": "the elastic constants, and the bulk, shear and Young's moduli", "method": {"name": "small strains, starting from the crystal as relaxed in r²SCAN+D3", "program": "our DFT code", "run_in": "r²SCAN+D3", "as_run": ["Our DFT code strained the relaxed crystal, in r²SCAN+D3."], "in_general": "The cell is strained slightly along each independent direction, its atoms are relaxed, and the elastic constants are read from the stresses, in the ground state's own method and magnetic order. The moduli are Hill's means for a dense polycrystal at 0 K. They say how a perfect crystal gives at first, and nothing of when it yields or breaks. Our DFT code, VASP or ABINIT gives the forces and stresses, and our own scripts fit the constants to them. Outside our DFT code they also relax the atoms, and they correct VASP's stress for its cutoff."}, "notes": ["Our DFT code strained the relaxed crystal, in r²SCAN+D3."], "caution": "Some of these results are doubtful; see the notes after them.", "structure": {"cell": {"a": 8.388, "b": 10.699, "c": 5.065}, "sites": [["Zn", "8e", 0.2037, 0.1615, 0], ["H", "4c", 0.3797, 0, 0.1761], ["H", "4c", 0.4108, 0, 0.6491], ["Si", "4d", 0, 0.1462, 0.5071], ["O", "2a", 0, 0, 0.5972], ["O", "2b", 0, 0.5, 0.0271], ["O", "4c", 0.3068, 0, 0.0281], ["O", "4d", 0, 0.1637, 0.1898], ["O", "8e", 0.1606, 0.2059, 0.6338]], "relaxed_in": "r²SCAN+D3", "starting_structure": "a measured one from the Crystallography Open Database"}, "values": {"bulk_modulus_in_GPa": null, "shear_modulus_in_GPa": null, "Young's_modulus_in_GPa": null}, "notes_on_the_results": {"notes": ["Stiffness: a strain of about 1% moves atoms by up to 0.35 Å, too far for the stresses to be taken as linear in it, so there are no reliable elastic constants. The crystal is very soft along that motion, or unstable. Atoms of the site H1 move furthest, one of them roughly along [10−2], under the strain ε₂ = −1%, ε₅ = +1.5% (x along a and y in the plane of a and b).", "A linear fit to the stresses all the same gives, in GPa, C₁₁ = 117, C₁₂ = 83.4, C₁₃ = 57.8, C₂₂ = 148, C₂₃ = 58.1, C₃₃ = 119, C₄₄ = 15.9, C₅₅ = 23.0, C₆₆ = 20.7 (atoms relaxed under strains of about 1%, x along a and y in the plane of a and b). Hill's mean of those gives a bulk modulus of 85.9 GPa and a shear modulus of 23.3 GPa. These numbers may be far off, and don't count as results."]}, "run_times": {"this_calculation": ["Our DFT code, r²SCAN+D3 relaxation in a fixed cell for the elastic constants, 6 runs (20 atoms, 96 k-points): from 29 s (6 steps) to 2.9 min (22 steps) on 16 vCPUs, summing to 7.0 min."]}}